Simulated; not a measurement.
{"formula": "K2BaNpO5", "space_group": "Immm", "property": "relaxed structure and formation energy", "method": {"name": "r²SCAN+U (U = 1 eV on Np)", "program": "dft", "known_error": "On 18 oxides and halides of Np and Pu in our tests, each left out of the fit of its elements' energies, it missed measured formation enthalpies by 0.04 eV per atom on average, but, partly against estimated enthalpies, it put some halides 0.05 to 0.27 too low."}, "notes": ["A learned potential took the relaxation's first steps, and DFT finished it. No distortion of lower symmetry was looked for, except any that an order of spins or orbitals brings, so the crystal may be unstable against one.", "The values with spin–orbit coupling rest on a further run, with no atom moved and the spins started along c. All the others leave it out.", "The hull is built from a list of measured and predicted phases of these elements, in the same method. Most of those were relaxed by a learned potential and then loosely by DFT, which in a few left the potential's cell as it was.", "The energies of the metals with a U, and of O₂, F₂ and Cl₂, each have a shift that is fitted to measured formation enthalpies.", "A label such as O1 counts that element's sites, in the structure's order.", "The formation energy is relative to bcc K, bcc Ba, Np's fitted energy and O₂'s fitted energy.", "Our list of phases has no other structure of this formula, so none was compared.", "The moments on neptunium are the spins alone, without the orbital moment, which opposes the spin and is usually as large or larger. The real moments on neptunium, and their order, may be quite different, or they may vanish.", "Neptunium has no stable isotope, so this crystal is radioactive.", "Its gap is called direct or indirect in the zone of the magnetic cell, which is twice as large as the crystal's primitive cell and folds its bands.", "The formation energy isn't corrected for spin–orbit coupling.", "In our tests on NpO₂ and PuO₂, the gap in r²SCAN+U was 0.9 to 1.4 eV too narrow (against the measured gaps in McCleskey et al., J. Appl. Phys. 113, 013515, 2013).", "With spin–orbit coupling a gap in r²SCAN+U is usually too narrow, so it needn't be nearer the real one than the gap without.", "r²SCAN+U can choose the wrong magnetic order, or give one to a crystal that really has none."], "caution": "Some of these results are doubtful; see the notes after them.", "values": {"formation_energy_eV_per_atom": -2.731, "energy_above_hull_meV_per_atom": 13, "band_gap_eV": 2.84, "gap_is_direct": true, "least_direct_gap_eV": 2.84, "density_g_per_cm3": 5.4, "volume_Å3_per_atom": 18.21, "magnetic_order": "antiferromagnetic", "kind_of_order_is_decided_in_this_method": true, "net_moment_μB_per_formula_unit": 0.0, "band_gap_with_spin_orbit_eV": 2.24, "dimensions_of_bonding": 3, "is_polar": false, "nearest_neighbours_Å": {"Np–O": 2.02, "K–O": 2.66, "Ba–O": 3.0}, "neighbours": {"K": "7 O (2 at 2.66, 1 at 2.80 and 4 at 2.94 Å)", "Ba": "10 O (8 at 3.00 and 2 at 3.02 Å)", "Np": "6 O (4 at 2.02 and 2 at 2.13 Å) [NpO₆ octahedron]", "O1": "2 Np at 2.13 Å (180° apart), 2 K at 2.80 Å and 2 Ba at 3.02 Å", "O2": "1 Np at 2.02 Å, 3 K (1 at 2.66 and 2 at 2.94 Å) and 2 Ba at 3.00 Å"}, "shortest_distances_of_other_pairs_Å": {"K–Np": 3.52, "Ba–Np": 3.7, "K–K": 3.78}, "lowest_mixture_of_other_formulas": [{"formula": "Ba3NpO6", "space_group": "P2_1/c", "share_of_atoms": 0.37, "formation_energy_eV_per_atom": -3.19, "structure_is_from": "our own calculations"}, {"formula": "K4NpO5", "space_group": "P-1", "share_of_atoms": 0.37, "formation_energy_eV_per_atom": -2.35, "structure_is_by_analogy": true}, {"formula": "K2NpO4", "space_group": "I4/mmm", "share_of_atoms": 0.259, "formation_energy_eV_per_atom": -2.67, "structure_is_from": "the Materials Project"}], "energy_above_that_mixture_meV_per_atom": 13}, "structure": {"cell": {"a": 4.267, "b": 6.048, "c": 12.704}, "sites": [["K", "4i", 0, 0, 0.2794], ["Ba", "2b", 0, 0.5, 0.5], ["Np", "2d", 0.5, 0, 0.5], ["O", "2c", 0.5, 0.5, 0], ["O", "8l", 0, 0.2592, 0.1104]], "relaxed_in": "r²SCAN+U (U = 1 eV on Np)", "before_relaxation": {"source": "a calculated one from the Alexandria database", "space_group": "Immm", "cell": {"a": 4.29, "b": 6.126, "c": 12.886}, "sites": [["K", "4i", 0, 0, 0.2793], ["Ba", "2b", 0, 0.5, 0.5], ["Np", "2d", 0.5, 0, 0.5], ["O", "2c", 0.5, 0.5, 0], ["O", "8l", 0, 0.2606, 0.1099]]}}, "notes_on_the_results": {"notes": ["Through its 10 O, Ba shares faces with 2 Ba and 4 Np, and corners with 2 Ba. Through its 6 O, Np shares faces with 4 Ba, and corners with 2 Np (Np–O–Np 180°). That count leaves out K.", "Occupations of the f shells' natural orbitals, out of 1 for each spin, with U = 1 eV on Np: Np, majority 1.00, 0.43, 0.42, 0.27, 0.15, 0.13, 0.12 and minority 0.32, 0.31, 0.19, 0.14, 0.12 × 2, 0.00. These 5f orbitals are found without spin–orbit coupling, which would mix them, so the real states are combinations of them.", "The electrons with a U may settle in several states, and this is the lowest that a search found in this cell."]}, "run_times": {"relaxation_and_ground_state": ["The learned potential PET-OMat, first guess at the structure, which DFT may not use (9 atoms): 11 s on 4 vCPUs (AMD EPYC).", "r²SCAN+U single point, 15 runs: from 12 s (9 atoms, 72 k-points, light settings) to 80 s (9 atoms, 288 k-points, spin-polarised) on 4 vCPUs (Intel Xeon), summing to 7.9 min.", "r²SCAN+U single point, 2 runs (spin-polarised): 15 s (9 atoms, 72 k-points) and 49 s (18 atoms, 144 k-points) on 16 vCPUs (Intel Xeon).", "r²SCAN+U search for the lowest filling of the orbitals, 2 runs (spin-polarised, light settings): 16 s (18 atoms, 8 k-points) and 1.7 min (9 atoms, 16 k-points) on 4 vCPUs (Intel Xeon).", "r²SCAN+U relaxation (9 atoms, 72 k-points, spin-polarised, 6 steps): 92 s on 4 vCPUs (Intel Xeon).", "r²SCAN+U single point with band energies, 3 runs (18 atoms, spin-polarised): from 16 s (3×3×3 k-mesh, bands at 11 k-points) to 66 s (144 k-points, bands at 76 k-points) on 16 vCPUs (Intel Xeon), summing to 2.0 min.", "r²SCAN+U+SOC single point with band energies, 2 runs (18 atoms, 3×3×3 k-mesh): 98 s (bands at 11 k-points) and 20 min (with a search for the band edges over many further k-points) on 16 vCPUs (Intel Xeon).", "Together these used 7.3 vCPU-hours."]}}